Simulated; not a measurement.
{"material": "amorphous SiO₂/largely crystalline HfO₂ with an oxide layer of 75% Nd and 25% Sm", "family": "dipole layers between amorphous silica and largely crystalline hafnia", "design": {"dopant": "Sm", "codopant": "Nd", "share": 75}, "added_cations_1e14_per_cm2": {"Nd": 5.44, "Sm": 1.81}, "method": "Learned potentials made this structure. NEP89 quenched the two films, and PET-MAD relaxed them, and then, with every mass set to 25 u, melted the middle of the stack at 5000 K, held it at 3200 K for 4.5 ps, cooled it to 1400 K in 9 ps and then to 100 K, and relaxed it. r²SCAN in our DFT code at 500 eV (PAW, Γ point, dipole correction) then relaxed it for up to 12 steps, towards 0.12 eV/Å. Atoms tagged 0 stayed where the potentials put them, and those tagged 2 moved as one body. The undoped stacks' and crystalline oxides' values were calculated beforehand in our DFT code, with the same PAW files. A threshold shift is the vacuum step of a blank, which is the same stack with a layer of HfO₂, less this stack's. The learned potential is poor for open 4f shells, so it melted La in place of Nd, and only the DFT relaxation tells the two apart. There Nd is trivalent, with its 4f electrons held in the core, so their levels are left out of the gap. The learned potential is poor for open 4f shells, so it melted Y in place of Sm, and only the DFT relaxation tells the two apart. There Sm is trivalent, with its 4f electrons held in the core, so their levels are left out of the gap.", "check_against_measurements": "This method missed its check: for six elements, differences between mean shifts were 0.32 V off, where 0.25 was allowed and predicting no change gives 0.44. That supports a large change's direction, and not its size. The other quantities are unchecked. No measured shift was compared for Nd. No measured shift was compared for Sm.", "limits": "There is no silicon channel, gate metal or fixed charge, and the layer was put at the interface by hand. The potentials have no explicit long-range electrostatics. PET-MAD's energies favour large dipoles more than r²SCAN's do, so it probably exaggerates differences between layers. The slab's free faces can set its gap. The melt's height is fixed by an assumed volume for each oxide, which the added thickness mostly repeats.", "note": "This is one small glass. Its step scatters from glass to glass by 0.6 to 1.2 V, depending on the layer, so only the mean of many is a prediction. A state's shares are as our DFT code divides it among the atoms, and another division would give other shares.", "caution": "Some of these results are doubtful; see the notes after them.", "zero_of_the_shifts": "The blank only adds HfO₂ to HfO₂, which should shift nothing, yet its vacuum step lies 0.26 ± 0.05 V from that of the stack with no layer, for an unknown cause. So the zero of these shifts is unsure by about that much, and those from the blank were mostly more negative than the measured ones.", "threshold_shift_of_all_cells_V": {"mean": -0.48, "standard_error": 0.07, "cells": 128, "mean_from_the_stack_with_no_layer": -0.215}, "r2SCAN": {"vacuum_step_hafnia_less_silica_eV": -1.606, "slab_gap_eV": 4.095, "highest_filled_state_shares": {"O": 0.94, "Si": 0.0, "Hf": 0.05, "Sm": 0.0, "Nd": 0.01}, "lowest_empty_state_shares": {"O": 0.52, "Si": 0.3, "Hf": 0.01, "Sm": 0.14, "Nd": 0.04}, "threshold_shift_V": 0.144, "largest_force_left_eV_per_angstrom": 0.116, "dopants": {"Nd": {"effective_coordination_number": 5.35, "oxygen_bond_angstrom": 2.415, "share_of_its_oxygens_on_Si": 0.71, "share_of_its_oxygens_on_Hf": 0.39}, "Sm": {"effective_coordination_number": 6.17, "oxygen_bond_angstrom": 2.367, "share_of_its_oxygens_on_Si": 0.47, "share_of_its_oxygens_on_Hf": 0.53}}, "Si_O_Si_bridges": 36, "oxygens_on_one_Si": 24, "O_O_bonds": 0}, "structure_from_the_learned_potentials": {"cell_angstrom": [10.5, 10.5, 29.0], "elements": "O Si O O O O O O O O O O O Si Si Si O O Si Si O O O O Si Si O Si Si O Si O Si O O O O Si O Si Si O O O Si O O O O O Si O O O O O O O Si O Si O Si O O Si Si Si Si O O O Hf O O Hf Hf O O O O O O O O O O O O Hf O O O Hf O Hf O O O O O O Hf O Hf O O Hf Hf Hf O O Hf O O O Hf Hf O O O O Hf O Hf Hf O Hf O Hf O Hf O O Hf Hf O O O Hf O O O Hf O O O Sm O Nd Nd O O Nd Nd O O O Nd O O Sm Nd O", "tags": "01100111000100001100110111110001100100111000001010010110000111100011001111121122222111212221111211212221112211212222112211212122112221122211121211111111111111111111", "positions_angstrom": [[9.02, 7.674, 5.952], [9.252, 9.955, 13.667], [1.545, 7.716, 14.355], [6.569, 7.898, 8.562], [5.704, 0.952, 7.604], [0.906, 7.638, 16.937], [7.682, 6.142, 13.573], [2.617, 1.935, 9.513], [7.184, 9.766, 6.015], [5.627, 4.313, 5.386], [6.888, 3.154, 7.271], [1.418, 3.613, 11.264], [9.786, 10.264, 5.912], [10.114, 6.482, 6.29], [3.222, 9.884, 6.233], [6.782, 3.162, 5.643], [10.242, 9.277, 12.607], [2.356, 3.359, 15.608], [4.653, 4.762, 6.652], [9.652, 3.538, 5.927], [4.936, 6.314, 9.861], [2.64, 6.948, 10.844], [3.261, 10.345, 7.785], [5.899, 2.43, 9.653], [6.462, 5.394, 14.316], [3.228, 6.264, 9.49], [1.835, 9.88, 10.018], [1.65, 4.697, 15.163], [9.175, 4.836, 8.549], [6.327, 1.685, 5.152], [5.993, 0.391, 6.08], [7.414, 9.998, 10.201], [5.218, 1.337, 14.085], [0.166, 2.249, 5.785], [3.303, 5.57, 6.228], [1.839, 4.818, 13.503], [5.41, 5.811, 7.618], [2.508, 6.942, 6.644], [5.448, 2.425, 12.88], [5.333, 3.847, 12.096], [7.813, 8.714, 9.32], [2.224, 7.022, 8.237], [3.272, 8.268, 6.152], [9.987, 6.098, 7.882], [8.67, 9.215, 6.443], [1.891, 0.118, 5.611], [8.6, 7.62, 10.278], [4.352, 3.371, 7.489], [7.882, 8.958, 13.513], [10.084, 5.055, 5.48], [0.534, 0.724, 6.315], [0.15, 6.077, 11.995], [1.067, 7.062, 5.933], [3.735, 1.128, 14.643], [5.628, 6.137, 15.501], [8.748, 9.251, 8.064], [8.274, 3.358, 5.071], [9.363, 3.619, 7.51], [5.638, 2.512, 8.077], [3.97, 3.749, 11.265], [6.309, 9.194, 13.834], [2.589, 5.898, 15.787], [0.629, 4.53, 12.352], [4.597, 10.316, 5.512], [0.81, 0.624, 7.944], [6.348, 6.304, 8.818], [2.684, 3.39, 10.268], [2.11, 7.474, 15.839], [2.168, 0.381, 8.834], [7.698, 5.417, 8.813], [6.018, 9.227, 17.919], [2.766, 4.708, 9.282], [10.309, 10.414, 17.088], [7.144, 4.26, 15.273], [7.077, 8.786, 20.282], [1.995, 0.738, 23.496], [0.921, 6.923, 18.841], [7.196, 5.781, 19.334], [3.744, 7.137, 23.928], [3.744, 9.944, 23.869], [7.242, 9.946, 23.876], [7.246, 1.887, 23.927], [3.744, 4.695, 23.874], [2.57, 2.624, 18.225], [7.626, 3.216, 20.303], [3.779, 3.608, 20.303], [8.984, 4.741, 21.92], [0.402, 4.968, 18.508], [8.993, 7.462, 22.113], [8.993, 0.74, 23.499], [5.493, 9.989, 21.915], [2.606, 5.906, 19.369], [9.107, 9.174, 18.152], [5.307, 9.784, 19.818], [7.789, 6.967, 16.805], [1.994, 5.989, 23.501], [9.496, 6.725, 19.474], [3.752, 0.681, 19.882], [8.983, 9.99, 21.914], [6.364, 1.61, 15.204], [7.242, 4.697, 23.882], [5.493, 4.741, 21.919], [5.495, 0.74, 23.5], [0.52, 1.475, 16.002], [6.771, 5.107, 17.255], [6.289, 1.05, 19.019], [3.744, 1.885, 23.926], [0.245, 3.326, 22.401], [2.589, 1.551, 16.347], [1.911, 10.229, 19.641], [1.992, 4.737, 21.918], [5.792, 0.076, 13.133], [3.746, 8.575, 22.398], [1.995, 2.21, 22.109], [5.494, 7.462, 22.115], [1.992, 9.986, 21.913], [1.817, 3.984, 19.544], [8.955, 4.632, 19.568], [0.242, 9.944, 23.866], [0.245, 7.137, 23.926], [3.438, 8.306, 16.183], [0.067, 3.304, 20.32], [0.245, 8.574, 22.397], [3.786, 8.604, 20.204], [7.244, 3.33, 22.403], [7.914, 7.74, 18.734], [7.246, 7.138, 23.929], [3.745, 3.326, 22.4], [8.469, 1.055, 17.109], [5.315, 7.874, 16.477], [0.246, 1.886, 23.925], [8.993, 5.991, 23.504], [5.496, 2.212, 22.115], [5.36, 4.034, 18.19], [4.572, 2.311, 18.881], [5.495, 5.99, 23.504], [8.994, 2.214, 22.112], [0.243, 4.695, 23.872], [0.881, 8.558, 20.021], [6.517, 0.531, 16.908], [5.336, 6.716, 18.032], [1.994, 7.46, 22.111], [0.224, 0.688, 19.179], [7.244, 8.579, 22.401], [9.775, 3.851, 12.918], [5.193, 5.012, 13.28], [9.594, 4.405, 10.012], [8.5, 5.538, 11.472], [1.911, 10.307, 17.547], [9.129, 2.791, 15.143], [0.46, 8.25, 10.703], [8.395, 4.051, 17.706], [6.29, 9.448, 15.477], [3.366, 6.806, 13.016], [7.238, 1.45, 11.202], [4.552, 1.26, 17.148], [9.726, 9.547, 15.229], [5.26, 8.026, 13.553], [9.486, 7.085, 14.983], [6.804, 4.086, 11.516], [0.073, 4.949, 15.439], [4.865, 5.629, 19.852], [8.619, 1.124, 19.884], [8.817, 0.992, 13.466]]}, "structure_after_r2SCAN": {"cell_angstrom": [10.5, 10.5, 29.0], "elements": "O Si O O O O O O O O O O O Si Si Si O O Si Si O O O O Si Si O Si Si O Si O Si O O O O Si O Si Si O O O Si O O O O O Si O O O O O O O Si O Si O Si O O Si Si Si Si O O O Hf O O Hf Hf O O O O O O O O O O O O Hf O O O Hf O Hf O O O O O O Hf O Hf O O Hf Hf Hf O O Hf O O O Hf Hf O O O O Hf O Hf Hf O Hf O Hf O Hf O O Hf Hf O O O Hf O O O Hf O O O Sm O Nd Nd O O Nd Nd O O O Nd O O Sm Nd O", "tags": "01100111000100001100110111110001100100111000001010010110000111100011001111121122222111212221111211212221112211212222112211212122112221122211121211111111111111111111", "positions_angstrom": [[9.02, 7.674, 5.952], [9.268, 9.833, 13.426], [1.799, 7.632, 14.076], [6.569, 7.898, 8.562], [5.704, 0.952, 7.604], [0.922, 7.505, 16.583], [7.677, 6.044, 13.519], [2.634, 1.919, 9.462], [7.184, 9.766, 6.015], [5.627, 4.313, 5.386], [6.888, 3.154, 7.271], [1.382, 3.617, 11.11], [9.786, 10.264, 5.912], [10.114, 6.482, 6.29], [3.222, 9.884, 6.233], [6.782, 3.162, 5.643], [10.332, 9.253, 12.397], [2.411, 3.203, 15.384], [4.653, 4.762, 6.652], [9.652, 3.538, 5.927], [4.945, 6.292, 9.872], [2.609, 6.878, 10.801], [3.261, 10.345, 7.785], [5.869, 2.436, 9.654], [6.497, 5.164, 14.165], [3.231, 6.24, 9.447], [1.845, 9.857, 9.995], [1.722, 4.562, 14.979], [9.175, 4.836, 8.549], [6.327, 1.685, 5.152], [5.993, 0.391, 6.08], [7.376, 9.972, 10.179], [5.154, 1.119, 13.807], [0.166, 2.249, 5.785], [3.303, 5.57, 6.228], [1.899, 4.726, 13.327], [5.41, 5.811, 7.618], [2.508, 6.942, 6.644], [5.329, 2.204, 12.589], [5.335, 3.684, 11.913], [7.82, 8.719, 9.303], [2.224, 7.022, 8.237], [3.272, 8.268, 6.152], [9.987, 6.098, 7.882], [8.67, 9.215, 6.443], [1.891, 0.118, 5.611], [8.669, 7.646, 10.212], [4.352, 3.371, 7.489], [7.935, 8.801, 13.154], [10.084, 5.055, 5.48], [0.534, 0.724, 6.315], [0.088, 6.038, 12.037], [1.067, 7.062, 5.933], [3.685, 0.872, 14.367], [5.645, 5.831, 15.38], [8.748, 9.251, 8.064], [8.274, 3.358, 5.071], [9.363, 3.619, 7.51], [5.638, 2.512, 8.077], [3.933, 3.798, 11.16], [6.396, 9.033, 13.593], [2.657, 5.767, 15.59], [0.608, 4.471, 12.255], [4.597, 10.316, 5.512], [0.81, 0.624, 7.944], [6.348, 6.304, 8.818], [2.668, 3.388, 10.162], [2.227, 7.362, 15.595], [2.168, 0.381, 8.834], [7.698, 5.417, 8.813], [6.057, 9.114, 17.56], [2.769, 4.703, 9.172], [10.308, 10.238, 16.802], [7.207, 3.99, 15.015], [7.126, 8.564, 19.936], [2.061, 0.505, 23.14], [0.939, 6.737, 18.477], [7.316, 5.501, 19.022], [3.81, 6.904, 23.572], [3.81, 9.711, 23.513], [7.308, 9.713, 23.52], [7.312, 1.654, 23.571], [3.81, 4.461, 23.518], [2.601, 2.392, 17.958], [7.714, 2.958, 19.949], [3.822, 3.427, 19.98], [9.05, 4.508, 21.564], [0.462, 4.76, 18.16], [9.059, 7.229, 21.757], [9.059, 0.507, 23.143], [5.559, 9.756, 21.559], [2.622, 5.737, 19.001], [9.109, 8.991, 17.862], [5.356, 9.561, 19.454], [7.978, 6.731, 16.436], [2.06, 5.756, 23.145], [9.549, 6.511, 19.128], [3.796, 0.432, 19.54], [9.049, 9.757, 21.559], [6.293, 1.444, 14.901], [7.308, 4.464, 23.526], [5.559, 4.508, 21.564], [5.561, 0.506, 23.144], [0.54, 1.307, 15.724], [6.845, 4.878, 17.001], [6.337, 0.87, 18.741], [3.81, 1.652, 23.57], [0.311, 3.092, 22.045], [2.604, 1.364, 16.074], [1.918, 10.076, 19.298], [2.058, 4.503, 21.562], [5.786, -0.135, 12.874], [3.812, 8.342, 22.042], [2.061, 1.977, 21.753], [5.56, 7.229, 21.759], [2.058, 9.752, 21.557], [1.877, 3.801, 19.214], [9.053, 4.388, 19.213], [0.308, 9.711, 23.51], [0.311, 6.904, 23.57], [3.554, 8.121, 16.091], [0.15, 3.088, 19.983], [0.311, 8.341, 22.041], [3.943, 8.256, 19.874], [7.31, 3.097, 22.048], [7.934, 7.498, 18.375], [7.312, 6.905, 23.573], [3.811, 3.093, 22.044], [8.514, 0.91, 16.854], [5.464, 7.73, 16.089], [0.312, 1.652, 23.57], [9.059, 5.758, 23.148], [5.562, 1.979, 21.759], [5.369, 3.88, 17.877], [4.637, 2.136, 18.597], [5.561, 5.757, 23.148], [9.06, 1.981, 21.756], [0.309, 4.462, 23.516], [0.958, 8.361, 19.659], [6.564, 0.412, 16.606], [5.709, 6.687, 17.764], [2.06, 7.226, 21.755], [0.23, 0.502, 18.876], [7.31, 8.346, 22.045], [9.82, 3.713, 12.852], [5.221, 4.825, 13.134], [9.638, 4.403, 9.986], [8.422, 5.58, 11.383], [1.918, 10.111, 17.231], [9.249, 2.713, 14.989], [0.528, 8.169, 10.611], [8.503, 3.8, 17.35], [6.491, 9.331, 15.209], [3.468, 6.561, 12.857], [7.25, 1.372, 11.217], [4.587, 1.117, 16.862], [9.716, 9.356, 14.965], [5.34, 7.816, 13.599], [9.588, 6.918, 14.722], [6.863, 3.911, 11.491], [0.148, 4.816, 15.252], [4.875, 5.632, 19.569], [8.617, 0.855, 19.576], [8.777, 0.864, 13.291]]}, "notes_on_the_results": {"known_limit": "Where our DFT code holds a lanthanide's 4f shell in the core, it uses pslibrary's PAW files with an added f projector. That projector was set by agreement with VASP, so a repeat in VASP isn't wholly independent. "}, "run_times": ["melt and quench of 2 cells with the learned potential PET-MAD, 64 runs (164 atoms): 2,916 to 4,838 s each on 4 vCPUs (AMD EPYC, Intel Xeon).", "r²SCAN relaxation in our DFT code, 128 runs (164 atoms): 154 to 1,115 s each on 16 vCPUs (AMD EPYC, Intel Xeon).", "HSE06 single point in our DFT code, 4 runs (164 atoms): 474 to 1,267 s each on 16 vCPUs (AMD EPYC, Intel Xeon)."]}